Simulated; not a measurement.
{"formula": "CrFe2CoP2", "space_group": "Pmc2_1", "property": "plasma frequency and Fermi velocity", "method": {"name": "r²SCAN", "program": "The DFT code and BoltzTraP2 26.3.1", "known_error": "In our tests on 28 metals, its plasma frequencies missed the measured ones by 13% in the median and were mostly too high, most of all in the magnets Fe and FeSn, at 1.7 and 2.6 times the measured."}, "notes": ["BoltzTraP2 interpolated the bands from 1645 irreducible k-points. The sums over the Fermi surface are at 300 K, without spin–orbit coupling, averaged over magnetic domains. The plasma frequency is Drude's, unscreened. All electrons are taken to have one mean free path λ, which isn't calculated. Correlations that make electrons heavier are left out.", "These are the figures of the magnetic order that is given, and can change much with that order.", "The remaining notes are on the crystal's structure and ground state.", "r²SCAN puts the magnetic metals Cr, Fe and Co too low in energy beside many of their compounds, so one that has been made can seem unstable, most of all where that element is among its competing phases.", "A non-collinear magnetic order, of which none was calculated, may be lower.", "r²SCAN can give a metal moments that are too large, or that the real one lacks, and can choose the wrong order."], "caution": "The crystal's structure or ground state is in some doubt; see the notes after the results.", "structure": {"cell": {"a": 3.575, "b": 6.584, "c": 5.786}, "sites": [["Cr", "2a", 0, 0.0731, 0], ["Fe", "2b", 0.5, 0.1923, 0.3306], ["Fe", "2b", 0.5, 0.4162, 0.9496], ["Co", "2a", 0, 0.3141, 0.6237], ["P", "2a", 0, 0.3767, 0.2475], ["P", "2b", 0.5, 0.1274, 0.7072]], "relaxed_in": "r²SCAN", "starting_structure": "a calculated one, made by putting other elements into a structure from the Materials Project or the Crystallography Open Database and relaxing it with the learned potential PET-OMat"}, "values": {"plasma_frequency_eV": 0.81, "rms_fermi_velocity_1e5_m_per_s": 0.85, "resistivity_times_mean_free_path_1e-16_ohm_m2": 67.9, "lowest_plasma_frequency_eV": 0.61, "highest_plasma_frequency_eV": 0.98, "resistivity_times_mean_free_path_along_best_axis_1e-16_ohm_m2": 49.5, "resistivity_times_mean_free_path_along_worst_axis_1e-16_ohm_m2": 106}, "ground_state": {"method": "r²SCAN", "program": "dft", "energy_above_hull_meV_per_atom": 40, "magnetic_order": "antiferromagnetic"}, "notes_on_the_results": {"notes": ["The plasma frequency is 0.98 eV along c, 0.81 along a and 0.61 along b, with a root mean square of 0.81. On their own k-mesh, these sums have 0.40 states per eV and atom at the Fermi level.", "The resistivity times λ is 49.5 × 10⁻¹⁶ Ω m² along c, 68.7 along a and 106 along b, with a harmonic mean of 67.9.", "The remaining notes are on the crystal's structure and ground state.", "In its magnetic order, a distortion strains the crystal by up to 0.4% and shifts atoms by up to 0.03 Å, which is averaged out in the structure that is given."]}, "run_times": {"this_property": ["r²SCAN single point with band energies, 12 runs (24 atoms, 336 k-points, spin-polarised): from 80 s (bands at 84 k-points) to 3.9 min (bands at 320 k-points) on 16 vCPUs (AMD EPYC), summing to 37 min.", "BoltzTraP2, band interpolation and Boltzmann transport, 4 runs (24 atoms, 16 bands): from 6 s (84 irreducible k-points) to 25 s (1,645 irreducible k-points) on 4 vCPUs (AMD EPYC), summing to 45 s.", "Together these used 9.8 vCPU-hours."]}}